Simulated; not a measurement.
{"formula": "Sr2PtInO6", "space_group": "P2_1/c", "property": "magnetic moments under pressure", "method": {"name": "r²SCAN, from cells of slightly less and more volume with the shape and atoms relaxed, at 0 K", "program": "dft", "known_error": "In our tests of r²SCAN on three strongly magnetic metals, the net moment's fall with pressure was within 12% of the measured one in two of them, but three times too small in YFe₂, and in 29 crystals whose d ln m/d ln V was 1 or more, another meta-GGA found no magnetic order in half, and typically differed by a factor of two in the rest."}, "notes": ["The values leave out spin–orbit coupling.", "The remaining notes are on the crystal's structure and ground state.", "Without a U, r²SCAN can turn an insulating oxide or halide with moments into a metal.", "The magnetic orders were compared without spin–orbit coupling, which is strong on Pt, and can change which is lowest.", "r²SCAN can give a metal moments that are too large, or that the real one lacks, and can choose the wrong order."], "caution": "The crystal's structure or ground state is in some doubt; see the notes after the results.", "values": {"log_moment_slope_with_log_volume": 0.38, "hydrostatic_bulk_modulus_GPa": 155}, "structure": {"cell": {"a": 5.703, "b": 5.726, "c": 9.854, "beta": 125.09}, "sites": [["Sr", "4e", 0.2418, 0.037, 0.7493], ["Pt", "2a", 0, 0, 0], ["In", "2d", 0.5, 0, 0.5], ["O", "4e", 0.1603, 0.2208, 0.4603], ["O", "4e", 0.2384, 0.7036, 0.4604], ["O", "4e", 0.3151, 0.0164, 0.2402]], "relaxed_in": "r²SCAN", "starting_structure": "a calculated one from the Alexandria database"}, "ground_state": {"method": "r²SCAN", "program": "dft", "energy_above_hull_meV_per_atom": 8, "magnetic_order": "ferromagnetic", "kind_of_order_is_decided_in_this_method": false}, "notes_on_the_results": {"notes": ["With 2% less and more volume (steps of 0.02 in ln V), and the shape and atoms relaxed, in the same magnetic order, the pressure changes by +3.25 and −2.96 GPa, which is a bulk modulus of 155 GPa. Each 1% of volume changes a by 0.30%, b by 0.39% and c by 0.30%, and the angles too.", "The integral of the spin density's size, which is 0.10 μB per atom, changes by −0.84% when squeezed and by +0.68% when stretched, so d ln m/d ln V is 0.38. The net moment changes by −0.006 and +0.004 μB per formula unit.", "The remaining notes are on the crystal's structure and ground state.", "The magnetic order is undecided, since the lowest states are too close to rank with confidence.", "Spin–orbit coupling takes the ground state's largest spin moment from 0.32 to 0.13 μB."]}, "run_times": {"this_property": ["r²SCAN relaxation in a fixed cell, 9 runs (20 atoms, 350 k-points, spin-polarised): from 28 s (2 steps) to 2.8 min (4 steps) on 16 vCPUs, summing to 11 min."]}}